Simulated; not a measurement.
{"formula": "Ca6AuIn2", "space_group": "P4_2/mnm", "property": "electric field gradients and quadrupole couplings", "method": {"name": "r²SCAN", "program": "dft", "known_error": "These runs use's own PAW data, which differ from the ground state's."}, "notes": ["The gradients are for atoms at rest. Vzz is the tensor's principal value of largest size. A coupling is the size of eQVzz/h, for the isotope's tabulated quadrupole moment Q (Stone, IAEA, INDC(NDS)-0833, 2021). A site's number counts its element's sites in the structure's order.", "Spin–orbit coupling is left out, which can move the gradients at and beside Au and In. In our tests it moved some heavy elements' by next to nothing, and Bi's in Bi₂Se₃ by over half."], "caution": "Some of these results are doubtful; see the notes after them.", "structure": {"cell": {"a": 10.226, "c": 5.359}, "sites": [["Ca", "4f", 0.384, 0.384, 0], ["Ca", "8i", 0.0349, 0.2983, 0], ["Au", "2a", 0, 0, 0], ["In", "4g", 0.2865, 0.7135, 0]], "relaxed_in": "r²SCAN", "starting_structure": "a calculated one from the Alexandria database"}, "values": {"sites": {"Ca1": {"Vzz_1e21_V_per_m2": -1.01, "asymmetry": 0.63, "isotope": "43Ca", "quadrupole_coupling_size_MHz": 0.996, "highest_NQR_line_MHz": 0.205}, "Ca2": {"Vzz_1e21_V_per_m2": 0.95, "asymmetry": 0.84, "isotope": "43Ca", "quadrupole_coupling_size_MHz": 0.938, "highest_NQR_line_MHz": 0.186}, "Au": {"Vzz_1e21_V_per_m2": -7.92, "asymmetry": 0.26, "Vzz_axis": "along c", "isotope": "197Au", "quadrupole_coupling_size_MHz": 105, "highest_NQR_line_MHz": 53.0}, "In": {"Vzz_1e21_V_per_m2": -6.91, "asymmetry": 0.26, "isotope": "115In", "quadrupole_coupling_size_MHz": 129, "highest_NQR_line_MHz": 21.4}}}, "ground_state": {"method": "r²SCAN", "program": "dft", "energy_above_hull_meV_per_atom": 17, "magnetic_order": "none"}, "notes_on_the_results": {"notes": ["By Löwdin's projections in the DFT code, Au's d orbitals hold 9.71 electrons, and dxy + dx²−y² − (dxz + dyz)/2 − dz² is +0.01, with z along the axis of Vzz. These counts move charge from anions to cations, so they compare only between sites with like neighbours, and to about 0.03 electron. A positive imbalance makes Vzz more positive, but uneven p orbitals, which aren't counted, often outweigh it.", "The gradient at Au is less sure than the known error says. Those of linear gold(I) were 11 to 38% too small, and those of square-planar gold(III) up to 1.9 mm/s off, most of all where the measured one is near zero.", "At Ca1, Ca2 and In, a coarser mesh of k-points may change the gradient by up to a quarter, or by 0.04 × 10²¹ V/m² where it is small.", "Where the asymmetry is near 1, Vzz's sign and axis say little."]}, "run_times": {"this_property": ["r²SCAN single point with electric field gradients (18 atoms, 350 k-points): 54 s on 4 vCPUs (Intel Xeon).", "r²SCAN single point with electric field gradients on a coarser k-mesh as a check (18 atoms, 160 k-points): 38 s on 4 vCPUs (Intel Xeon).", "r²SCAN single point (18 atoms, 160 k-points): 21 s on 16 vCPUs (AMD EPYC).", "Together these used 12 vCPU-minutes."]}}